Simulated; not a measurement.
{"formula": "Cs2AgNbS4", "space_group": "Fddd", "property": "relaxed structure and formation energy", "method": {"name": "r²SCAN+rVV10", "program": "dft"}, "notes": ["A learned potential took the relaxation's first steps, and DFT finished it. No distortion of lower symmetry was looked for, except any that an order of spins or orbitals brings, so the crystal may be unstable against one.", "The hull is built from a list of measured and predicted phases of these elements, in the same method. Most of those were relaxed by a learned potential and then loosely by DFT, which in a few left the potential's cell as it was.", "In our tests the cohesive energies of 22 transition metals missed by 0.4 eV per atom on average, and a compound carries its elements' errors in proportion.", "A crystal with this formula and space group has been made, but this one began from another, predicted structure, and needn't have the same arrangement of atoms.", "The formation energy is relative to bcc Cs, fcc Ag, bcc Nb and orthorhombic S₈.", "r²SCAN+rVV10 puts Cu's and Ag's filled d levels too high, so such a compound's gap is typically 0.6 to 1.1 eV too narrow, and can close."], "structure": {"origin_choice": 2, "cell": {"a": 5.901, "b": 13.972, "c": 24.26}, "sites": [["Cs", "16g", 0.125, 0.125, 0.3005], ["Ag", "8a", 0.125, 0.125, 0.125], ["Nb", "8b", 0.125, 0.125, 0.625], ["S", "32h", 0.0942, 0.2771, 0.8207]], "relaxed_in": "r²SCAN+rVV10", "before_relaxation": {"source": "a calculated one from the Alexandria database", "space_group": "Fddd", "origin_choice": 2, "cell": {"a": 5.958, "b": 14.525, "c": 25.04}, "sites": [["Cs", "16g", 0.125, 0.125, 0.301], ["Ag", "8a", 0.125, 0.125, 0.125], ["Nb", "8b", 0.125, 0.125, 0.625], ["S", "32h", 0.0927, 0.2801, 0.8218]]}}, "values": {"formation_energy_eV_per_atom": -1.221, "energy_above_hull_meV_per_atom": 12, "cohesive_energy_eV_per_atom": 4.2, "band_gap_eV": 2.16, "gap_is_direct": false, "least_direct_gap_eV": 2.32, "density_g_per_cm3": 3.95, "volume_Å3_per_atom": 31.25, "magnetic_order": "none", "dimensions_of_bonding": 3, "is_polar": false, "nearest_neighbours_Å": {"Nb–S": 2.3, "Ag–S": 2.52, "Cs–S": 3.52}, "neighbours": {"Cs": "8 S at 3.52 to 3.82 Å", "Ag": "4 S at 2.52 Å and 2 Nb at 2.95 Å [AgS₄ tetrahedron, angles 98 to 117°]", "Nb": "4 S at 2.30 Å and 2 Ag at 2.95 Å [NbS₄ tetrahedron]", "S": "1 Nb at 2.30 Å, 1 Ag at 2.52 Å (Nb–S–Ag 75°) and 4 Cs at 3.52 to 3.82 Å"}, "lowest_mixture_of_other_formulas": [{"formula": "Cs3NbS4", "space_group": "Pnma", "share_of_atoms": 0.5, "formation_energy_eV_per_atom": -1.522, "structure_is_from": "Alexandria"}, {"formula": "CsNbS3", "space_group": "Pnma", "share_of_atoms": 0.312, "formation_energy_eV_per_atom": -1.334, "structure_is_from": "Alexandria"}, {"formula": "Ag2S", "space_group": "P2_1/c", "share_of_atoms": 0.188, "formation_energy_eV_per_atom": -0.107, "structure_is_from": "the Materials Project"}], "energy_above_that_mixture_meV_per_atom": -23}, "measured": ["Measured: volume 32.21 Å³/atom (diffraction)."], "notes_on_the_results": {"notes": ["Through its 4 S, Ag shares edges with 2 Nb. Through its 4 S, Nb shares edges with 2 Ag. That count leaves out Cs.", "The crystal lies 12 meV per atom above another structure of this formula, a measured one (COD 4027803) in space group Fddd too but with its atoms arranged differently. That structure has a formation energy of −1.233 eV per atom and 31.6 Å³ per atom, and is listed with 16 atoms in its primitive cell. On its own mesh of k-points, that structure's gap is 2.5 eV in r²SCAN+rVV10.", "No moments survive from a start with parallel spins.", "The band gap is indirect, from a point near k = (0.53, 0, 0) to Γ. The least direct gap lies at a point near k = (0.51, 0, 0.01). Here k is in the reciprocal axes of the conventional cell."], "on_the_method": {"known_error": "On compounds with a large volume per atom in our tests, it missed measured formation enthalpies by 0.06 eV per atom and volumes by 1.7% on average. Its competing phases and elements may have used any of our builds. Put on one zero, their energies agreed within 0.13 meV per atom in nine of ten, but about one magnetic run in fifty ended in another state."}}, "run_times": {"relaxation_and_ground_state": ["The learned potential PET-MAD, first guess at the structure, which DFT may not use (16 atoms): 15 s on 4 vCPUs (Intel Xeon).", "r²SCAN+rVV10 single point (16 atoms, 20 k-points, spin-polarised): 28 s on 4 vCPUs (Intel Xeon).", "r²SCAN+rVV10 single point (16 atoms, 80 k-points): 13 s on 16 vCPUs (Intel Xeon).", "r²SCAN+rVV10 relaxation (16 atoms, 20 k-points, 5 steps): 8 s on 16 vCPUs (Intel Xeon).", "r²SCAN+rVV10 single point with band energies, 3 runs (16 atoms, 20 k-points): from 15 s (bands at 34 k-points) to 19 s (bands at 45 k-points) on 16 vCPUs (Intel Xeon), summing to 52 s.", "Together these used 22 vCPU-minutes."]}}